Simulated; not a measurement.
{"formula": "LaCuAl", "space_group": "C2/m", "property": "plasma frequency and Fermi velocity", "method": {"name": "r²SCAN", "program": "The DFT code and BoltzTraP2 26.3.1", "known_error": "In our tests on 28 metals, its plasma frequencies missed the measured ones by 13% in the median and were mostly too high, most of all in the magnets Fe and FeSn, at 1.7 and 2.6 times the measured."}, "notes": ["BoltzTraP2 interpolated the bands from 1132 irreducible k-points. The sums over the Fermi surface are at 300 K, without spin–orbit coupling. The plasma frequency is Drude's, unscreened. All electrons are taken to have one mean free path λ, which isn't calculated. Correlations that make electrons heavier are left out."], "structure": {"cell": {"a": 11.327, "b": 4.258, "c": 5.481, "beta": 94.3}, "sites": [["La", "4i", 0.1127, 0, 0.3325], ["Cu", "4i", 0.2141, 0, 0.8693], ["Al", "4i", 0.4017, 0, 0.1552]], "relaxed_in": "r²SCAN", "starting_structure": "a calculated one from the Alexandria database"}, "values": {"plasma_frequency_eV": 3.59, "rms_fermi_velocity_1e5_m_per_s": 4.02, "resistivity_times_mean_free_path_1e-16_ohm_m2": 16.5, "lowest_plasma_frequency_eV": 3.31, "highest_plasma_frequency_eV": 3.9, "resistivity_times_mean_free_path_along_best_axis_1e-16_ohm_m2": 14.2, "resistivity_times_mean_free_path_along_worst_axis_1e-16_ohm_m2": 19.0}, "ground_state": {"method": "r²SCAN", "program": "dft", "energy_above_hull_meV_per_atom": 17, "magnetic_order": "none"}, "notes_on_the_results": {"notes": ["The plasma frequency is 3.90 eV at 26° from [101], 3.53 along b and 3.31 at 12° from [10−1], with a root mean square of 3.59. On their own k-mesh, these sums have 0.67 states per eV and atom at the Fermi level.", "The resistivity times λ is 14.2 × 10⁻¹⁶ Ω m² at 29° from [101], 16.9 along b and 19.0 at 10° from [10−1], with a harmonic mean of 16.5.", "The remaining notes are on the crystal's structure and ground state.", "Another structure of this formula, one built by analogy with a form of PrCuAl, in space group P-62m, lies 17 meV per atom below the crystal."]}, "run_times": {"this_property": ["r²SCAN single point with band energies (6 atoms, 360 k-points, bands at 164 k-points): 19 s on 4 vCPUs (Intel Xeon).", "r²SCAN single point with band energies, 4 runs (6 atoms, 360 k-points): from 11 s (bands at 457 k-points) to 18 s (bands at 1,132 k-points) on 16 vCPUs, summing to 54 s.", "BoltzTraP2, band interpolation and Boltzmann transport, 3 runs (6 atoms, 5 bands): from 4 s (164 irreducible k-points) to 7 s (1,132 irreducible k-points) on 4 vCPUs (AMD EPYC), summing to 15 s.", "Together these used 17 vCPU-minutes."]}}